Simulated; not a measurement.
{"formula": "Ca4BiAsN", "space_group": "Cmcm", "property": "electric field gradients and quadrupole couplings", "method": {"name": "r²SCAN+rVV10", "program": "dft", "known_error": "In our tests on 74 crystals, 83 quadrupole couplings of various elements lay typically 10% from the measured ones, and within 25% four times in five, though small ones can be far off."}, "notes": ["Spin–orbit coupling is left out, which can move the gradients at and beside Bi. In our tests it moved some heavy elements' by next to nothing, and Bi's in Bi₂Se₃ by over half."], "caution": "Some of these results are doubtful; see the notes after them.", "structure": {"cell": {"a": 6.668, "b": 15.655, "c": 6.669}, "sites": [["Ca", "4c", 0, 0.0831, 0.25], ["Ca", "4c", 0, 0.4051, 0.25], ["Ca", "8d", 0.25, 0.25, 0], ["Bi", "4c", 0, 0.605, 0.25], ["As", "4c", 0, 0.8847, 0.25], ["N", "4c", 0, 0.2494, 0.25]], "relaxed_in": "r²SCAN+rVV10", "starting_structure": "a calculated one from the Alexandria database"}, "values": {"sites": null}, "ground_state": {"method": "r²SCAN+rVV10", "program": "dft", "energy_above_hull_meV_per_atom": 102, "magnetic_order": "none"}, "notes_on_the_results": {"notes": ["The gradients are for atoms at rest. Vzz is the tensor's principal value of largest size, in 10²¹ V/m², and η its asymmetry. C_Q is the size of eQVzz/h, for ²⁰⁹Bi, which has spin 9/2 and Q = −422 mb (arXiv:2503.19488). A site's number counts its element's sites in the structure's order. None is given as a value, since a gradient at Bi didn't settle.", "The gradient at Bi didn't settle, since its Vzz of about +1.07 changes by 1.31 on a coarser mesh of k-points.", "Vzz at other sites: Ca1 −3.20, Ca2 −4.27, Ca3 −8.54, As −1.82, N +1.48.", "At another element's site that isn't called unsure, a coarser mesh of k-points may change the gradient by up to a quarter, or by 0.04 × 10²¹ V/m² where it is small."]}, "run_times": {"this_property": ["r²SCAN+rVV10 single point with electric field gradients, 2 runs (14 atoms, 800 eV cutoff): 37 s (288 k-points) and 91 s (560 k-points) on 16 vCPUs (Intel Xeon)."]}}